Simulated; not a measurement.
{"formula": "Bi2WO4(TeO3)2", "space_group": "C2/c", "property": "point defect", "of": {"defect": "Te on W's site"}, "method": {"name": "r²SCAN+rVV10 supercell at one k-point, searched from several starting structures in PBEsol, relaxed in VASP, given its energies by single points in our DFT code, corrected for its size, and set against HSE06's band edges", "program": "VASP 6.6.1 for the supercells' structures, with our DFT code for their energies, our DFT code for the band edges and the permittivity, and pydefect 0.10.1 for the correction", "known_error": "This sort of defect wasn't checked systematically, but donors' levels deeper than 0.1 eV were 0.4 eV from measured ones on average, and anion vacancies' 0.6 eV, and localised holes were up to 0.8 eV too deep; formation energies were 0.5 eV off for Schottky and Frenkel pairs, nearly all in halides, and a like calculation of neutral oxygen vacancies was 0.8 eV off. All those tests but the oxygen vacancies' had VASP's energies for the supercells, and not our DFT code's. The cells weren't relaxed again in our DFT code, which would usually change the energies only slightly. A capture's relaxation and emission peak are more sensitive to that."}, "notes": ["Charges from +2 to −2 were calculated, in a supercell of 90 atoms whose images lie 10.4 Å apart. There, at one mean-value k-point, away from Γ, VASP relaxed 18 defect structures with PBEsol, and then, with r²SCAN+rVV10, the best at each charge that the defect held. A relaxation stops, often at its first step in the second functional, once it is predicted to gain under 4 meV more in the first or 8 meV in the second, and that gain is counted. One that runs out of steps may have up to 50 meV left. The size correction (after Kumagai and Oba) uses a static permittivity of 17 to 32 by axis.", "An electron that might trap itself beside it wasn't sought. Only the nearest neighbours are listed, so longer bonds may be left out. In such a compound of Bi and W, HSE06's gap may be too wide as well as too narrow, and the levels' depths err with it. The edges' error also passes into the formation energies of charged states, and of those with a shallow or localised carrier.", "The remaining notes are on the crystal's structure and ground state.", "Without spin–orbit coupling, a wide gap in r²SCAN+rVV10 of an oxide of Bi is typically within about 10% of the measured edge of absorption.", "With spin–orbit coupling a gap in r²SCAN+rVV10 is usually too narrow, so it needn't be nearer the real one than the gap without."], "caution": "Some of these results are doubtful; see the notes after them.", "values": {"host_band_gap_eV": 3.9, "stable_charges": null, "transition_levels": [{"charges": "+1/0", "above_valence_band_eV": null, "below_conduction_band_eV": null}, {"charges": "0/-2", "above_valence_band_eV": 2.32, "below_conduction_band_eV": 1.59}], "formation_energy_with_fermi_level_at_valence_band_top_eV": {"+2": null, "+1": 0.2, "0": 0.58, "-1": 3.52, "-2": 5.22}, "formation_energy_with_fermi_level_in_mid_gap_eV": 0.58, "growth_for_these_energies": {"favours_the_defect": "most", "chemical_potentials_from_elements_at_0_K_eV": {"Te": -0.68, "W": -5.67}, "in_equilibrium_with": ["solid TeO₂ from the Materials Project", "solid BiTeO₄ from the Materials Project"]}, "opposite_growth": {"chemical_potentials_from_elements_at_0_K_eV": {"Te": 0.0, "W": -4.27}, "in_equilibrium_with": ["elemental Te", "solid Bi₂WO₆ from the Materials Project", "solid Bi₂W₃O₁₀(TeO₃)₂ from the Materials Project"], "adds_to_formation_energy_eV": 0.72}, "unpaired_electrons": {"+1": 1, "0": 0, "-2": 0}, "capture_of_a_carrier": {"charge_before": 1, "captures": "electron", "zero_phonon_line_eV": 3.52, "relaxation_energy_eV": 1.12, "mean_phonon_energy_meV": 48, "huang_rhys_factor": 23.4, "classical_barrier_to_nonradiative_capture_eV": 1.3, "emission_peak_if_radiative_eV": 2.41, "emission_width_at_300_K_eV": 0.64}}, "structure": {"cell": {"a": 12.478, "b": 5.584, "c": 12.224, "beta": 91.19}, "sites": [["Bi", "8f", 0.0921, 0.2443, 0.0463], ["W", "4e", 0, 0.8142, 0.25], ["Te", "8f", 0.1928, 0.2682, 0.3581], ["O", "8f", 0.0021, 0.0961, 0.8998], ["O", "8f", 0.0761, 0.3942, 0.4383], ["O", "8f", 0.1101, 0.3849, 0.7409], ["O", "8f", 0.1156, 0.1096, 0.2453], ["O", "8f", 0.2186, -0.0024, 0.4499]], "relaxed_in": "r²SCAN+rVV10", "starting_structure": "a calculated one from the Materials Project"}, "ground_state": {"method": "r²SCAN+rVV10", "program": "our DFT code", "energy_above_hull_meV_per_atom": 0, "magnetic_order": "none"}, "notes_on_the_results": {"notes": ["Aligned by the mean electrostatic potential, HSE06's valence-band top lies 0.50 eV below r²SCAN+rVV10's, and its conduction-band bottom 0.35 eV above r²SCAN+rVV10's, whose gap is 3.06 eV with the supercell's settings. These values leave out spin–orbit coupling, which narrows the ground state's gap by 0.27 eV. Unless it is said below, a deep level stays put while those edges move, so its depth changes by that edge's shift.", "The formation energies and levels are from single points in our DFT code with r²SCAN+rVV10, at the same k-point, on the structures that VASP relaxed: the perfect cell's and the defect's at charges of +2, +1, 0, −1 and −2, and also as the trapped hole distorts it. The elements' energies are our DFT code's too, as the chemical potentials are. The structures, the spins, the orbitals that decide which states count and the relaxation that follows a capture are VASP's. So are r²SCAN's own gap and band edges above, and the energy by which the perfect crystal traps a carrier, which therefore compares only roughly with the energies here.", "At the level (+1/0) the hole is localised on a single O (one with 2 Te neighbours). Its energy is taken from the orbital that it empties, in the distorted cell with that orbital filled, since r²SCAN would spread it out, and moves with the valence-band top from r²SCAN to HSE06. The level (0/−2) takes more than one electron at once (negative U), and there the charge −1 lies 0.61 eV higher.", "At a charge of 0, it has 6 O at 1.87 to 2.09 Å, where W had 6 O at 1.77 to 2.19 Å. At a charge of −2, it has 5 O at 1.98 to 2.38 Å, where W had 6 O at 1.77 to 2.19 Å (of which 1 O is now 2.93 Å away), and one O atom has moved 1.1 Å away from the defect's site. At a charge of +1 the defect has the localised hole. 68% of its orbital is on one O, with 16% on another O nearby. The first O's 2 bonds to Te, of 1.87 to 2.53 Å, lengthen by between 0.06 and 0.14 Å. The angle between those two bonds opens from 134° to 143°.", "At a charge of +2 it or the atoms near it can rearrange, but the best such structure that was found didn't come out stable: it has 6 O at 1.87 to 1.97 Å, where W had 4 O at 1.77 to 1.90 Å, and lies 0.5 Å off the site, and two O have formed a bond of 1.56 Å.", "At a charge of +1 the defect can capture an electron from the conduction-band bottom, which frees 3.52 eV. The atoms then move, by 4.5 amu^½ Å in mass-weighted distance, and give 1.12 eV to phonons, so the emission peaks at 2.41 eV. Of that relaxation, 0.25 eV is the correction for the cell's size, mostly for the ions' polarisation beyond it. The motion and its forces are only those within the cell. By the forces that set off that motion, the phonons' mean energy is 48 meV, and so the Huang–Rhys factor is 23. That makes the band 0.54 eV wide at half its height in the cold, and 0.64 eV at 300 K. The two states' parabolas cross 1.3 eV up, which is the classical barrier to capture without light. Any error in HSE06's gap passes into these energies. Stiff modes rule the phonons' mean energy, so the Huang–Rhys factor is a lower bound. The electron is taken from its band's edge, though by this method it first traps itself in this crystal, by 0.42 eV, which would lower the zero-phonon line by as much. In our tests in GaN, this method's emission peaks were 0.15 to 0.9 eV too low.", "O₂ is taken as no richer than at 1000 K and 1 bar, and all else is at 0 K. With the Fermi level less than 1.29 eV below the conduction-band bottom its energy is below zero, so it would form until it had pushed the Fermi level back.", "With two or more holes, this defect may have a lower structure than the search found, since the atoms around it can then bond or move in more ways than were tried. So the values that this is likeliest to change aren't given, and the others are for the structures that were found.", "The remaining notes are on the crystal's structure and ground state.", "The ground state's band edges weren't searched for again with spin–orbit coupling, so its gap with that may be too wide."]}, "run_times": {"this_property": ["Our DFT code, r²SCAN single point (30 atoms, 24 k-points): 17 s on 4 vCPUs (AMD EPYC).", "Our DFT code, r²SCAN single point (30 atoms, 108 k-points): 17 s on 16 vCPUs (AMD EPYC).", "Our DFT code, r²SCAN single point with band energies, 2 runs (30 atoms, 24 k-points): 10 s (bands at 44 k-points) and 10 s (bands at 12 k-points) on 16 vCPUs (AMD EPYC).", "Our DFT code, HSE06 single point with band energies (30 atoms, 24 k-points, bands at 1 k-point): 2.9 min on 16 vCPUs (AMD EPYC).", "Our DFT code, r²SCAN single point with band energies (30 atoms, 60 k-points, bands at 4 k-points): 19 s on 16 vCPUs (Intel Xeon).", "Our DFT code, r²SCAN DFPT Γ-point phonons, permittivity and Born charges with their ground state (30 atoms, 24 k-points, further k-points of its own for the field's response): 1.8 min on 16 vCPUs (Intel Xeon).", "pydefect, finite-size charge corrections, 25 runs: 2 to 5 s each on 4 vCPUs, summing to 64 s.", "Our DFT code, r²SCAN+rVV10 single point, 7 runs (90 atoms, 1 k-point): from 43 s to 4.0 min (spin-polarised, charged cell) on 4 vCPUs (Intel Xeon), summing to 16 min.", "Our DFT code, r²SCAN+rVV10 single point with band energies, 2 runs (30 atoms, 60 k-points): 37 s (bands at 13 k-points) and 68 s (bands at 4 k-points) on 4 vCPUs (Intel Xeon).", "Its runs, timed or not, include those on the perfect crystal, and any on an element, but not those behind its hull of competing phases."]}}